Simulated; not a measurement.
{"formula": "RbTiIBr4", "space_group": "C2/m", "property": "electric field gradients and quadrupole couplings", "method": {"name": "r²SCAN+rVV10", "program": "dft", "known_error": "In our tests on 74 crystals, 83 quadrupole couplings of various elements lay typically 10% from the measured ones, and within 25% four times in five, though small ones can be far off."}, "notes": ["The gradients are for atoms at rest. Vzz is the tensor's principal value of largest size. A coupling is the size of eQVzz/h, for the isotope's tabulated quadrupole moment Q (Stone, IAEA, INDC(NDS)-0833, 2021). A site's number counts its element's sites in the structure's order.", "Spin–orbit coupling is left out, which can move the gradients at and beside I. In our tests it moved some heavy elements' by next to nothing, and Bi's in Bi₂Se₃ by over half.", "The remaining notes are on the crystal's structure and ground state.", "The gap of a halide in r²SCAN+rVV10 is typically 25 to 35% too narrow, by our tests."], "caution": "Some of these results are doubtful; see the notes after them.", "values": {"sites": {"Rb": {"Vzz_1e21_V_per_m2": -1.06, "asymmetry": 0.16, "isotope": "87Rb", "quadrupole_coupling_size_MHz": 3.42, "highest_NQR_line_MHz": 1.72}, "Ti": {"Vzz_1e21_V_per_m2": -2.15, "asymmetry": 0.88, "isotope": "49Ti", "quadrupole_coupling_size_MHz": 12.8, "highest_NQR_line_MHz": 2.52}, "I": {"Vzz_1e21_V_per_m2": 30.5, "asymmetry": 0.41, "isotope": "127I", "quadrupole_coupling_size_MHz": 507, "highest_NQR_line_MHz": 147}, "Br1": {"Vzz_1e21_V_per_m2": 18.4, "asymmetry": 0.13, "Vzz_axis": "towards a neighbouring Ti", "isotope": "79Br", "quadrupole_coupling_size_MHz": 137, "highest_NQR_line_MHz": 68.7}, "Br2": {"Vzz_1e21_V_per_m2": 20.8, "asymmetry": 0.61, "Vzz_axis": "towards a neighbouring Ti", "isotope": "79Br", "quadrupole_coupling_size_MHz": 156, "highest_NQR_line_MHz": 82.5}, "Br3": {"Vzz_1e21_V_per_m2": 17.5, "asymmetry": 0.42, "Vzz_axis": "towards a neighbouring Ti", "isotope": "79Br", "quadrupole_coupling_size_MHz": 131, "highest_NQR_line_MHz": 67.1}}}, "structure": {"cell": {"a": 16.63, "b": 7.658, "c": 9.512, "beta": 116.35}, "sites": [["Rb", "4i", 0.1716, 0, 0.2758], ["Ti", "4i", 0.1778, 0, 0.7613], ["I", "4i", 0.3311, 0, 0.7079], ["Br", "4i", 0.0561, 0, 0.8446], ["Br", "4i", 0.2853, 0, 0.0336], ["Br", "8j", 0.1223, 0.2496, 0.5992]], "relaxed_in": "r²SCAN+rVV10", "starting_structure": "a calculated one from the Alexandria database"}, "ground_state": {"method": "r²SCAN+rVV10", "program": "dft", "energy_above_hull_meV_per_atom": 82, "magnetic_order": "none"}, "notes_on_the_results": {"notes": ["By Löwdin's projections, Br1's p orbital along the axis of Vzz holds 1.70 electrons, and the two across it 1.88 each on average; Br2's p orbital along the axis of Vzz holds 1.65 electrons, and the two across it 1.86 each on average; Br3's p orbital along the axis of Vzz holds 1.65 electrons, and the two across it 1.84 each on average. These counts move charge from anions to cations, so they compare only between sites with like neighbours, and to about 0.03 electron. In our tests such counts followed large changes of a gradient, but not always those of about 10%.", "Where the asymmetry is near 1, Vzz's sign and axis say little.", "The remaining notes are on the crystal's structure and ground state.", "The crystal's relaxation moved far from the starting structure."]}, "run_times": {"this_property": ["r²SCAN+rVV10 single point with electric field gradients (14 atoms, 72 k-points): 18 s on 16 vCPUs (Intel Xeon).", "r²SCAN+rVV10 single point (14 atoms, 72 k-points): 60 s on 16 vCPUs (Intel Xeon).", "Together these used 21 vCPU-minutes."]}}